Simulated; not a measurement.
{"material": "amorphous SiO₂/largely crystalline HfO₂ with an oxide layer of 50% La and 50% Sr", "family": "dipole layers between amorphous silica and largely crystalline hafnia", "design": {"dopant": "La", "codopant": "Sr", "share": 50}, "added_cations_1e14_per_cm2": {"La": 3.63, "Sr": 3.63}, "method": "Learned potentials made this structure. NEP89 quenched the two films, and PET-MAD relaxed them, and then, with every mass set to 25 u, melted the middle of the stack at 5000 K, held it at 3200 K for 4.5 ps, cooled it to 1400 K in 9 ps and then to 100 K, and relaxed it. r²SCAN at 500 eV (PAW, Γ point, dipole correction) then relaxed it for up to 12 steps, towards 0.12 eV/Å. Atoms tagged 0 stayed where the potentials put them, and those tagged 2 moved as one body. The undoped stacks' and crystalline oxides' values were calculated beforehand in the DFT code, with the same PAW files. A threshold shift is the vacuum step of a blank, which is the same stack with a layer of HfO₂, less this stack's.", "check_against_measurements": "This method missed its check: for six elements, differences between mean shifts were 0.32 V off, where 0.25 was allowed and predicting no change gives 0.44. That supports a large change's direction, and not its size. The other quantities are unchecked. Measured with Sr alone, in other stacks: the most negative of five caps of unknown dose (Kirsch et al., Applied Physics Letters, 2008), whose shifts were 0.25 to 0.6 V in size (Sivasubramani et al., VLSI Symposium 2007).", "limits": "There is no silicon channel, gate metal or fixed charge, and the layer was put at the interface by hand. The potentials have no explicit long-range electrostatics. PET-MAD's energies favour large dipoles more than r²SCAN's do, so it probably exaggerates differences between layers. The slab's free faces can set its gap. The melt's height is fixed by an assumed volume for each oxide, which the added thickness mostly repeats.", "note": "This is one small glass. Its step scatters from glass to glass by 0.6 to 1.2 V, depending on the layer, so only the mean of many is a prediction. A state's shares are as the DFT code divides it among the atoms, and another division would give other shares.", "zero_of_the_shifts": "The blank only adds HfO₂ to HfO₂, which should shift nothing, yet its vacuum step lies 0.26 ± 0.05 V from that of the stack with no layer, for an unknown cause. So the zero of these shifts is unsure by about that much, and those from the blank were mostly more negative than the measured ones.", "threshold_shift_of_all_cells_V": {"mean": -0.976, "standard_error": 0.083, "cells": 127, "mean_from_the_stack_with_no_layer": -0.716}, "r2SCAN": {"vacuum_step_hafnia_less_silica_eV": -0.14, "slab_gap_eV": 3.876, "highest_filled_state_shares": {"O": 0.9, "Si": 0.0, "Hf": 0.03, "La": 0.04, "Sr": 0.02}, "lowest_empty_state_shares": {"O": 0.64, "Si": 0.22, "Hf": 0.05, "La": 0.06, "Sr": 0.04}, "threshold_shift_V": -1.682, "largest_force_left_eV_per_angstrom": 0.106, "dopants": {"La": {"effective_coordination_number": 5.04, "oxygen_bond_angstrom": 2.379, "share_of_its_oxygens_on_Si": 0.29, "share_of_its_oxygens_on_Hf": 0.71}, "Sr": {"effective_coordination_number": 4.51, "oxygen_bond_angstrom": 2.474, "share_of_its_oxygens_on_Si": 0.25, "share_of_its_oxygens_on_Hf": 0.75}}, "Si_O_Si_bridges": 45, "oxygens_on_one_Si": 6, "O_O_bonds": 0}, "structure_from_the_learned_potentials": {"cell_angstrom": [10.5, 10.5, 29.0], "elements": "O O Si O O O O O O Si Si Si Si O O Si O Si O O O Si Si O O Si O O Si O O O O Si O Si Si O O Si O O O O O O O O Si O O O Si O O O O Si Si Si Si O Si Si O O O O O Si O O Hf O O Hf O Hf Hf O O O Hf Hf O O Hf O Hf O Hf O O O Hf O Hf O O O O O Hf O O O O O O O O O O O O O O O O Hf O O Hf Hf O O O Hf O O Hf Hf O O O Hf O O Hf Hf O Hf Hf Hf La O La O Sr O O Sr O O La O Sr O O La Sr O", "tags": "110010010100100011101110111010101001111001101001011001010110000100111010212121212121211122222212111112212222111211112111111211222211222212212122111111111111111111", "positions_angstrom": [[9.762, 2.59, 9.995], [4.361, 9.038, 9.596], [0.344, 5.976, 6.006], [9.718, 9.804, 5.194], [4.059, 1.332, 9.365], [4.152, 6.838, 7.692], [7.251, 0.693, 5.078], [8.78, 3.187, 12.584], [0.529, 8.757, 7.313], [10.293, 10.254, 13.184], [0.458, 9.596, 8.685], [3.5, 6.407, 6.265], [5.205, 5.158, 10.97], [6.832, 5.11, 6.556], [0.654, 3.058, 7.737], [5.507, 4.121, 6.424], [7.04, 10.311, 9.559], [9.503, 8.469, 10.915], [7.82, 5.702, 8.886], [6.113, 8.684, 7.698], [2.81, 2.063, 12.775], [4.997, 2.702, 9.288], [8.093, 5.796, 10.459], [4.323, 5.068, 5.809], [0.466, 7.894, 11.342], [1.952, 8.59, 11.005], [4.503, 5.424, 12.441], [5.189, 3.599, 7.932], [0.543, 2.108, 9.073], [5.562, 2.706, 5.552], [6.831, 5.018, 11.165], [8.28, 10.356, 7.282], [7.466, 0.876, 12.098], [6.818, 10.139, 7.965], [4.544, 0.043, 5.162], [1.532, 2.089, 11.859], [3.996, 10.459, 10.329], [2.786, 7.412, 11.723], [9.623, 9.258, 9.53], [5.759, 1.071, 5.715], [3.595, 9.379, 7.313], [0.861, 9.19, 13.691], [6.404, 2.265, 9.995], [9.48, 6.137, 6.935], [2.707, 10.043, 11.289], [8.721, 3.647, 7.286], [3.735, 7.748, 5.303], [1.696, 8.862, 9.432], [0.486, 8.895, 5.678], [1.708, 2.042, 10.216], [8.312, 7.365, 10.897], [1.92, 6.02, 6.483], [4.563, 8.34, 8.117], [9.462, 5.064, 10.874], [1.916, 9.595, 5.234], [4.485, 3.885, 10.316], [0.292, 7.362, 5.109], [4.339, 7.046, 12.031], [6.645, 0.833, 10.769], [8.717, 0.44, 5.81], [3.476, 9.358, 5.684], [0.119, 4.393, 5.527], [10.071, 3.192, 6.521], [9.725, 3.522, 11.37], [9.642, 1.796, 5.809], [0.574, 0.648, 8.309], [4.986, 6.7, 10.5], [10.11, 7.593, 16.436], [5.205, 0.25, 11.356], [8.234, 5.179, 7.423], [9.235, 9.481, 12.134], [5.866, 0.78, 7.312], [6.635, 5.92, 22.395], [7.996, 2.337, 15.872], [4.886, 7.033, 22.104], [8.11, 0.454, 16.017], [6.634, 4.547, 23.867], [4.938, 4.646, 19.776], [1.388, 3.256, 23.495], [8.626, 7.905, 19.174], [3.137, 4.547, 23.866], [3.342, 3.403, 19.469], [8.387, 8.506, 23.491], [3.148, 1.616, 14.786], [1.389, 9.761, 21.908], [1.427, 5.647, 18.108], [10.103, 6.732, 18.214], [3.13, 2.683, 16.553], [3.135, 5.92, 22.392], [3.136, 9.797, 23.867], [10.136, 0.673, 22.391], [10.136, 4.549, 23.868], [3.136, 2.106, 23.922], [6.636, 7.356, 23.92], [1.476, 9.791, 19.796], [1.388, 4.511, 21.911], [8.079, 6.183, 15.527], [10.209, 5.495, 20.125], [6.613, 5.836, 20.262], [6.161, 3.48, 18.875], [6.179, 8.851, 18.889], [8.384, 4.511, 21.912], [8.387, 3.256, 23.494], [8.568, 0.072, 17.865], [10.136, 2.108, 23.919], [3.135, 7.356, 23.917], [4.886, 1.785, 22.104], [10.136, 7.359, 23.919], [1.071, 1.411, 15.174], [6.853, 4.84, 14.943], [8.354, 5.663, 17.758], [8.385, 9.761, 21.907], [6.704, 0.502, 20.287], [10.106, 0.104, 20.24], [6.689, 7.399, 16.548], [3.041, 0.654, 20.277], [8.386, 7.036, 22.103], [3.062, 5.821, 20.283], [0.987, 8.062, 18.974], [6.842, 6.95, 18.51], [3.416, 8.718, 19.511], [4.811, 6.132, 18.307], [2.681, 1.898, 18.282], [6.636, 0.67, 22.394], [5.038, 8.039, 13.011], [1.551, 0.211, 18.046], [10.136, 9.799, 23.86], [1.387, 8.506, 23.491], [4.886, 9.758, 21.91], [1.388, 1.788, 22.104], [8.29, 9.829, 19.667], [1.458, 4.448, 19.772], [4.887, 4.509, 21.909], [6.637, 2.106, 23.92], [6.637, 9.797, 23.866], [4.887, 8.504, 23.493], [6.547, 10.115, 15.266], [8.386, 1.787, 22.103], [3.136, 0.67, 22.395], [2.906, 7.04, 18.501], [1.386, 7.036, 22.102], [4.871, 10.184, 19.729], [10.135, 5.921, 22.395], [4.887, 3.255, 23.493], [4.868, 9.115, 16.487], [0.382, 0.989, 12.315], [9.979, 2.968, 14.675], [2.894, 7.887, 16.718], [6.468, 3.185, 13.185], [5.008, 2.152, 14.629], [3.305, 10.229, 15.271], [8.43, 3.726, 19.557], [9.283, 0.125, 14.417], [8.346, 7.411, 13.972], [7.013, 9.158, 13.22], [4.477, 0.607, 18.032], [0.225, 6.823, 13.74], [0.73, 3.528, 12.063], [9.817, 5.132, 15.087], [1.174, 9.512, 16.08], [5.652, 3.42, 16.509], [0.878, 2.821, 18.875]]}, "structure_after_r2SCAN": {"cell_angstrom": [10.5, 10.5, 29.0], "elements": "O O Si O O O O O O Si Si Si Si O O Si O Si O O O Si Si O O Si O O Si O O O O Si O Si Si O O Si O O O O O O O O Si O O O Si O O O O Si Si Si Si O Si Si O O O O O Si O O Hf O O Hf O Hf Hf O O O Hf Hf O O Hf O Hf O Hf O O O Hf O Hf O O O O O Hf O O O O O O O O O O O O O O O O Hf O O Hf Hf O O O Hf O O Hf Hf O O O Hf O O Hf Hf O Hf Hf Hf La O La O Sr O O Sr O O La O Sr O O La Sr O", "tags": "110010010100100011101110111010101001111001101001011001010110000100111010212121212121211122222212111112212222111211112111111211222211222212212122111111111111111111", "positions_angstrom": [[9.787, 2.591, 10.0], [4.378, 9.074, 9.585], [0.344, 5.976, 6.006], [9.718, 9.804, 5.194], [4.083, 1.357, 9.351], [4.152, 6.838, 7.692], [7.251, 0.693, 5.078], [8.833, 3.35, 12.564], [0.529, 8.757, 7.313], [10.366, 10.412, 13.193], [0.458, 9.596, 8.685], [3.5, 6.407, 6.265], [5.257, 5.2, 10.9], [6.832, 5.11, 6.556], [0.654, 3.058, 7.737], [5.507, 4.121, 6.424], [7.048, 10.34, 9.551], [9.56, 8.523, 10.993], [7.816, 5.787, 8.848], [6.113, 8.684, 7.698], [2.878, 2.194, 12.741], [5.018, 2.72, 9.294], [8.145, 5.862, 10.418], [4.323, 5.068, 5.809], [0.533, 7.984, 11.438], [1.998, 8.642, 11.002], [4.613, 5.532, 12.381], [5.189, 3.599, 7.932], [0.563, 2.112, 9.078], [5.562, 2.706, 5.552], [6.884, 5.073, 11.112], [8.28, 10.356, 7.282], [7.526, 0.966, 12.07], [6.818, 10.139, 7.965], [4.544, 0.043, 5.162], [1.597, 2.2, 11.831], [4.039, 10.498, 10.329], [2.879, 7.48, 11.672], [9.651, 9.272, 9.577], [5.759, 1.071, 5.715], [3.595, 9.379, 7.313], [0.969, 9.422, 13.761], [6.445, 2.304, 9.954], [9.48, 6.137, 6.935], [2.732, 10.104, 11.261], [8.721, 3.647, 7.286], [3.735, 7.748, 5.303], [1.702, 8.863, 9.427], [0.486, 8.895, 5.678], [1.758, 2.102, 10.181], [8.38, 7.402, 10.939], [1.92, 6.02, 6.483], [4.563, 8.34, 8.117], [9.516, 5.098, 10.728], [1.916, 9.595, 5.234], [4.518, 3.907, 10.319], [0.292, 7.362, 5.109], [4.444, 7.136, 11.902], [6.685, 0.891, 10.756], [8.717, 0.44, 5.81], [3.476, 9.358, 5.684], [0.119, 4.393, 5.527], [10.071, 3.192, 6.521], [9.778, 3.596, 11.325], [9.642, 1.796, 5.809], [0.574, 0.648, 8.309], [5.021, 6.715, 10.36], [10.311, 7.928, 16.506], [5.248, 0.314, 11.346], [8.234, 5.179, 7.423], [9.302, 9.572, 12.187], [5.866, 0.78, 7.312], [6.79, 6.306, 22.482], [8.114, 2.516, 15.927], [5.041, 7.42, 22.192], [8.282, 0.641, 16.064], [6.788, 4.933, 23.955], [5.08, 5.058, 19.857], [1.542, 3.643, 23.583], [8.776, 8.276, 19.277], [3.292, 4.934, 23.953], [3.493, 3.814, 19.514], [8.541, 8.893, 23.578], [3.229, 1.925, 14.796], [1.544, 10.148, 21.996], [1.57, 6.022, 18.194], [10.254, 7.11, 18.318], [3.252, 2.993, 16.582], [3.29, 6.306, 22.48], [3.29, 10.183, 23.954], [10.291, 1.06, 22.478], [10.291, 4.936, 23.955], [3.291, 2.493, 24.009], [6.791, 7.742, 24.007], [1.633, 10.19, 19.876], [1.542, 4.897, 21.999], [8.118, 6.406, 15.652], [10.358, 5.88, 20.201], [6.774, 6.217, 20.347], [6.297, 3.888, 18.957], [6.332, 9.246, 18.979], [8.539, 4.898, 22.0], [8.541, 3.642, 23.582], [8.761, 0.318, 17.915], [10.291, 2.494, 24.007], [3.29, 7.742, 24.005], [5.041, 2.171, 22.192], [10.291, 7.745, 24.006], [1.16, 1.75, 15.194], [6.927, 5.044, 15.061], [8.5, 6.043, 17.843], [8.539, 10.147, 21.994], [6.877, 0.897, 20.367], [10.261, 0.493, 20.317], [6.792, 7.72, 16.64], [3.196, 1.054, 20.359], [8.54, 7.422, 22.191], [3.198, 6.216, 20.372], [1.132, 8.457, 19.059], [6.993, 7.341, 18.608], [3.58, 9.136, 19.547], [4.951, 6.572, 18.432], [2.827, 2.294, 18.349], [6.79, 1.057, 22.482], [5.21, 8.154, 12.794], [1.726, 0.593, 18.121], [10.29, 10.186, 23.948], [1.542, 8.893, 23.579], [5.04, 10.144, 21.998], [1.542, 2.174, 22.192], [8.454, 10.202, 19.761], [1.607, 4.828, 19.86], [5.042, 4.895, 21.997], [6.792, 2.492, 24.008], [6.791, 10.184, 23.954], [5.041, 8.89, 23.581], [6.673, 10.37, 15.344], [8.54, 2.173, 22.191], [3.29, 1.057, 22.483], [3.035, 7.427, 18.603], [1.54, 7.422, 22.19], [5.036, 10.599, 19.83], [10.29, 6.308, 22.483], [5.042, 3.642, 23.58], [4.985, 9.488, 16.663], [0.44, 1.106, 12.27], [10.015, 3.228, 14.689], [3.032, 8.236, 16.799], [6.54, 3.453, 13.226], [5.094, 2.425, 14.634], [3.427, 10.574, 15.351], [8.554, 4.137, 19.674], [9.384, 0.352, 14.418], [8.428, 7.641, 14.107], [7.076, 9.342, 13.307], [4.676, 1.045, 18.129], [0.353, 7.112, 14.033], [0.789, 3.635, 11.989], [9.866, 5.369, 15.224], [1.314, 9.864, 16.171], [5.804, 3.512, 16.619], [1.033, 3.198, 18.971]]}, "run_times": ["melt and quench of 2 cells with the learned potential PET-MAD, 64 runs (162 atoms): 2,197 to 5,242 s each on 4 vCPUs (AMD EPYC, Intel Xeon).", "r²SCAN relaxation, 128 runs (162 atoms): 117 to 1,333 s each on 16 vCPUs (AMD EPYC, Intel Xeon).", "HSE06 single point, 4 runs (162 atoms): 443 to 691 s each on 16 vCPUs (AMD EPYC)."]}